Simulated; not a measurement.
{"formula": "VCu3Au12", "space_group": "P4/mmm", "property": "relaxed structure and formation energy", "method": {"name": "r²SCAN", "program": "our DFT code", "known_error": "On magnetic metals in our tests, it missed measured formation enthalpies by 0.08 eV per atom and volumes by 2% on average. Its competing phases and elements may have used any of our builds. Put on one zero, their energies agreed within 0.13 meV per atom in nine of ten, but about one magnetic run in fifty ended in another state."}, "notes": ["A learned potential took the relaxation's first steps, and DFT finished it. No distortion of lower symmetry was looked for, except any that an order of spins or orbitals brings, so the crystal may be unstable against one.", "The values with spin–orbit coupling rest on a further run, with no atom moved and the spins started along c. All the others leave it out. In our tests on six compounds, our DFT code and VASP differed by 0.01 eV per atom on average in the coupling's effect on the formation energy.", "The hull is built from a list of measured and predicted phases of these elements, in the same method. Most of those were relaxed by a learned potential and then loosely by DFT, which in a few left the potential's cell as it was.", "In our tests the cohesive energies of 22 transition metals missed by 0.4 eV per atom on average, and a compound carries its elements' errors in proportion.", "The states at the Fermi level are averaged over about 0.1 eV.", "A label such as Cu1 counts that element's sites, in the structure's order.", "The formation energy is relative to bcc V, fcc Cu and fcc Au.", "Our list of phases has no other structure of this formula, so none was compared.", "r²SCAN can give a metal moments that are too large, or that the real one lacks, and can choose the wrong order."], "structure": {"cell": {"a": 4.044, "c": 16.008}, "sites": [["V", "1a", 0, 0, 0], ["Cu", "1b", 0, 0, 0.5], ["Cu", "2g", 0, 0, 0.2539], ["Au", "1c", 0.5, 0.5, 0], ["Au", "1d", 0.5, 0.5, 0.5], ["Au", "2h", 0.5, 0.5, 0.2524], ["Au", "4i", 0, 0.5, 0.1278], ["Au", "4i", 0, 0.5, 0.3763]], "relaxed_in": "r²SCAN", "before_relaxation": {"source": "a calculated one from the Alexandria database", "space_group": "P4/mmm", "cell": {"a": 4.111, "c": 16.042}, "sites": [["V", "1a", 0, 0, 0], ["Cu", "1b", 0, 0, 0.5], ["Cu", "2g", 0, 0, 0.2536], ["Au", "1c", 0.5, 0.5, 0], ["Au", "1d", 0.5, 0.5, 0.5], ["Au", "2h", 0.5, 0.5, 0.2522], ["Au", "4i", 0, 0.5, 0.1275], ["Au", "4i", 0, 0.5, 0.3764]]}}, "values": {"formation_energy_eV_per_atom": -0.018, "energy_above_hull_meV_per_atom": 42, "cohesive_energy_eV_per_atom": 3.61, "band_gap_eV": 0.0, "states_at_fermi_level_per_eV_per_atom": 0.43, "unenhanced_sommerfeld_coefficient_mJ_per_K2_per_mol_of_atoms": 1.0, "density_g_per_cm3": 16.52, "volume_Å3_per_atom": 16.36, "magnetic_order": "antiferromagnetic", "kind_of_order_is_decided_in_this_method": true, "net_moment_μB_per_formula_unit": 0.0, "formation_energy_with_spin_orbit_eV_per_atom": -0.031, "band_gap_with_spin_orbit_eV": 0.0, "states_at_fermi_level_with_spin_orbit_per_eV_per_atom": 0.43, "dimensions_of_bonding": 3, "is_polar": false, "nearest_neighbours_Å": {"Cu–Au": 2.82, "Au–Au": 2.83, "V–Au": 2.86}, "neighbours": {"V": "12 Au (4 at 2.86 and 8 at 2.88 Å) [cuboctahedron]", "Cu1 and Cu2": "12 Au at 2.82 to 2.86 Å [cuboctahedron]", "Au1": "4 V at 2.86 Å and 8 Au at 2.88 Å [cuboctahedron]", "Au2 and Au3": "8 Au at 2.83 to 2.84 Å and 4 Cu at 2.86 Å [cuboctahedron]", "Au4": "8 Au (2 at 2.84, 4 at 2.86 and 2 at 2.88 Å), 2 Cu at 2.86 Å and 2 V at 2.88 Å [cuboctahedron]", "Au5": "4 Cu (2 at 2.82 and 2 at 2.83 Å) and 8 Au (4 at 2.83 and 4 at 2.86 Å) [cuboctahedron]"}, "shortest_distances_of_other_pairs_Å": {"Cu–Cu": 3.94}, "lowest_mixture_of_other_formulas": [{"formula": "CuAu2", "space_group": "I4/mmm", "share_of_atoms": 0.562, "formation_energy_eV_per_atom": -0.046, "structure_is_from": "Alexandria"}, {"formula": "VAu3", "space_group": "P4/mmm", "share_of_atoms": 0.25, "formation_energy_eV_per_atom": -0.134, "structure_is_from": "Alexandria"}, {"formula": "Au", "share_of_atoms": 0.188}], "energy_above_that_mixture_meV_per_atom": 42}, "run_times": {"relaxation_and_ground_state": ["The learned potential PET-OMat, first guess at the structure, which DFT may not use (16 atoms): 15 s on 4 vCPUs (AMD EPYC).", "Our DFT code, r²SCAN single point, 3 runs (16 atoms): from 13 s (144 k-points, light settings) to 66 s (144 k-points, spin-polarised, light settings) on 4 vCPUs, summing to 93 s.", "Our DFT code, r²SCAN single point, 8 runs (spin-polarised): from 17 s (32 atoms, 72 k-points, light settings) to 3.1 min (32 atoms, 576 k-points) on 16 vCPUs (Intel Xeon), summing to 8.8 min.", "Our DFT code, r²SCAN relaxation (16 atoms, 243 k-points, spin-polarised, 4 steps): 24 s on 16 vCPUs (Intel Xeon).", "Our DFT code, r²SCAN single point with band energies (32 atoms, 576 k-points, bands at 62 k-points, spin-polarised): 3.6 min on 16 vCPUs (Intel Xeon).", "Our DFT code, r²SCAN single point with density of states (32 atoms, 49 k-points, 392-point k-mesh for the density of states, spin-polarised): 84 s on 16 vCPUs (Intel Xeon).", "Our DFT code, r²SCAN+SOC single point with density of states (32 atoms, 49 k-points, 392-point k-mesh for the density of states): 4.8 min on 16 vCPUs (Intel Xeon).", "Together these used 5.2 vCPU-hours."]}}